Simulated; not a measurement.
{"formula": "LaRhAl", "space_group": "Pnma", "property": "relaxed structure and formation energy", "method": {"name": "r²SCAN", "program": "dft", "known_error": "On alloys and other crystals with few anions or none in our tests, it missed measured formation enthalpies by 0.05 eV per atom and volumes by 1.5% on average. Its competing phases and elements may have used one too. Put on one zero, their energies agreed within 0.13 meV per atom in nine of ten, but about one magnetic run in fifty ended in another state."}, "notes": ["A learned potential took the relaxation's first steps, and DFT finished it. No distortion of lower symmetry was looked for, except any that an order of spins or orbitals brings, so the crystal may be unstable against one.", "The hull is built from a list of measured and predicted phases of these elements, in the same method. Most of those were relaxed by a learned potential and then loosely by DFT, which in a few left the potential's cell as it was.", "In our tests the cohesive energies of 22 transition metals missed by 0.4 eV per atom on average, and a compound carries its elements' errors in proportion.", "The states at the Fermi level are averaged over about 0.1 eV.", "The formation energy is relative to double hcp La, fcc Rh and fcc Al."], "values": {"formation_energy_eV_per_atom": -0.859, "energy_above_hull_meV_per_atom": 6, "cohesive_energy_eV_per_atom": 5.18, "band_gap_eV": 0.0, "states_at_fermi_level_per_eV_per_atom": 0.6, "unenhanced_sommerfeld_coefficient_mJ_per_K2_per_mol_of_atoms": 1.42, "density_g_per_cm3": 7.08, "volume_Å3_per_atom": 21.0, "magnetic_order": "none", "dimensions_of_bonding": 3, "is_polar": false, "nearest_neighbours_Å": {"Rh–Al": 2.57, "La–Rh": 2.89}, "neighbours": {"La": "5 Rh (1 at 2.89, 2 at 3.05 and 2 at 3.16 Å), 6 Al at 3.17 to 3.57 Å and 4 La (2 at 3.70 and 2 at 3.75 Å)", "Rh": "4 Al (1 at 2.57, 2 at 2.69 and 1 at 2.87 Å) and 5 La (1 at 2.89, 2 at 3.05 and 2 at 3.16 Å)", "Al": "4 Rh (1 at 2.57, 2 at 2.69 and 1 at 2.87 Å), 2 Al at 2.97 Å and 6 La at 3.17 to 3.57 Å [distorted cuboctahedron]"}, "lowest_mixture_of_other_formulas": [{"formula": "La3Rh3Al4", "space_group": "Pnma", "share_of_atoms": 0.667, "formation_energy_eV_per_atom": -0.857, "structure_is_from": "OQMD"}, {"formula": "La2Rh2Al", "space_group": "C2/c", "share_of_atoms": 0.333, "formation_energy_eV_per_atom": -0.843, "structure_is_from": "Alexandria"}], "energy_above_that_mixture_meV_per_atom": -6}, "structure": {"cell": {"a": 7.12, "b": 4.321, "c": 8.191}, "sites": [["La", "4c", 0.0448, 0.25, 0.179], ["Rh", "4c", 0.2696, 0.25, 0.8858], ["Al", "4c", 0.1256, 0.25, 0.5592]], "relaxed_in": "r²SCAN", "before_relaxation": {"source": "a calculated one from the Alexandria database", "space_group": "Pnma", "cell": {"a": 7.158, "b": 4.298, "c": 8.256}, "sites": [["La", "4c", 0.0426, 0.25, 0.1805], ["Rh", "4c", 0.2698, 0.25, 0.8843], ["Al", "4c", 0.1287, 0.25, 0.5597]]}}, "notes_on_the_results": {"notes": ["The crystal lies 6 meV per atom above another structure of this formula, one from the Materials Project in space group Pnma too but with its atoms arranged differently. That structure has a formation energy of −0.864 eV per atom and 21.0 Å³ per atom, and is listed with 24 atoms in its primitive cell. On its own mesh of k-points, that structure's gap is zero in r²SCAN.", "The relaxed crystal is itself among the listed phases, one built by analogy with a form of PrRhAl.", "No lower state came from starting with parallel or opposed spins."]}, "run_times": {"relaxation_and_ground_state": ["The learned potential PET-MAD, first guess at the structure, which DFT may not use (12 atoms): 9 s on 4 vCPUs (AMD EPYC).", "r²SCAN single point, 7 runs (12 atoms): from 13 s (144 k-points, light settings) to 48 s (144 k-points, spin-polarised, light settings) on 4 vCPUs (AMD EPYC), summing to 3.2 min.", "r²SCAN single point, 4 runs: from 9 s (12 atoms, 144 k-points, spin-polarised, light settings) to 23 s (24 atoms, 72 k-points, spin-polarised, light settings) on 16 vCPUs (AMD EPYC), summing to 63 s.", "r²SCAN relaxation (12 atoms, 160 k-points, 7 steps): 16 s on 16 vCPUs (AMD EPYC).", "r²SCAN single point with band energies (12 atoms, 200 k-points, bands at 186 k-points): 17 s on 16 vCPUs (AMD EPYC).", "Together these used 39 vCPU-minutes."]}}